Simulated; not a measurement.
{"property": "adsorption energy", "adsorbate": "H2", "adsorbate_name": "hydrogen", "adsorbate_formula": "H2", "surface": "TiN(111), with a full layer of O in the places of the next N", "series": ["Adsorption of light diatomic gases on TiN(111), with a full layer of O in the places of the next N, changing the molecule", "Adsorption of H2 on TiN(111), changing how the surface is ended"], "definition": "The energy of the slab with one adsorbate, less those of the relaxed clean slab and the free adsorbate, so that a negative one means binding. It has no zero-point, thermal or spin–orbit term.", "method": "Plane-wave PAW DFT, with a dipole correction and Gaussian smearing of 0.2 eV, extrapolated to none. r²SCAN+rVV10 relaxed the slabs at a cutoff of 570 eV with a shifted 2×2 mesh, and their energies are single points with a shifted 3×3 mesh. rev-vdW-DF2 and vdW-DF2 each relaxed the lowest structure and its references again, with no search of its own (so a looser form may be lower in it) and with the slab scaled to its own lattice, at 510 eV (570 for vdW-DF2). The free adsorbate is in a box, at Γ with 0.01 eV of smearing. The DFT code's cutoffs are the middle of a smooth edge, and its single points have its search for lower electronic states. The slab's runs have no spin.", "slab": "The slab was cut from the bulk crystal, with 7 atomic layers, of which 4 are Ti. The lowest 3 are held at the bulk's places. A held layer of O covers its back. Its cell has 48 Ti, 36 N and 24 O, and one adsorbate on one side, which is 1.08 per nm².", "search": "The learned potential PET-MAD with D3 and another learned potential proposed poses from 208 starts and 24 further moves. DFT took a few steps in 10 trials, and went on to relax 4. The search was for the whole molecule, and didn't look for its reactions, whose products may lie much lower. Starts were put in contact, so a barrier may lie between the gas and a structure here.", "known_errors": "This sort of face wasn't checked against measurements. On others r²SCAN+rVV10 mostly bound small adsorbates too strongly, with mean errors of 23% for atoms, radicals and CO on bare metals, 31% for other molecules there and 41% on bare conducting compounds. Against the RPA on its own structures, on Cu, Ru, Mo and TiN, r²SCAN+rVV10 bound molecules more strongly by 0.42 eV on average (44%, in 38 cases), and atoms and radicals by 0.45 eV (12%, in 17). rev-vdW-DF2 did so by 21% and 13%. In 70 random cases, two searches that were at least as thorough as this one differed by over 0.05 eV in five (by up to 1.2 eV, or about 50%), and in a sixth only one of them found a minimum with the molecule whole. So a lower structure is missed in a few per cent or more. In 25 cases, 1.3 to 2 times the area moved the energy by 0.02 eV on average (1%), and 0.19 at most. On ten metallic faces two more held layers moved CO's and O's energies by 0.06 eV on average (2%), and by 0.13 at most.", "notes": ["The full, ordered layer is an idealised ending."], "adsorption_energy_eV": {"r²SCAN+rVV10": -0.04, "rev-vdW-DF2": -0.05, "vdW-DF2": -0.06}, "agreement": "The 3 functionals agree on the sign. They span 0.02 eV, where r²SCAN+rVV10's value is nearly zero.", "in_r²SCAN+rVV10": {"geometry": {"about": "A bond here is a distance within 0.4 Å of the sum of two covalent radii, or 0.3 Å with H.", "binding": "No atom of it is within bonding distance of the surface, and it has no ordinary hydrogen bond.", "pair_that_comes_nearest_to_a_bond_ang": {"adsorbate H to surface Ti": 3.6}, "height_of_its_lowest_H_over_the_outermost_O_ang": 2.66, "its_most_changed_bonds_free_and_adsorbed_ang": {"H–H": [[0.741, 0.743]]}, "largest_move_in_the_slab_but_for_H_ang": {"Ti": 0.0}, "shortest_distance_to_its_periodic_images_ang": 9.71}, "parts_of_the_energy_eV": {"straining_the_slab": 0.0, "straining_the_adsorbate": 0.0, "joining_the_two_in_those_shapes": -0.04}, "rVV10's_term_within_the_whole_eV": -0.04, "bader_charges_e": {"net_on_the_adsorbate's_atoms": 0.0}, "dipole_of_the_free_adsorbate_debye": 0.0, "work_function_clean_and_covered_eV": [5.64, 5.63], "d_band_centre_of_the_clean_site_from_the_fermi_level_eV": {"Ti": 0.69}, "vibrations": {"about": "Harmonic and unscaled. The slab is fixed. Modes against the surface are rough, and those under 100 cm⁻¹ aren't listed.", "free_per_cm": [4434], "adsorbed_per_cm": [4411, 155, 147, 100], "change_of_zero_point_energy_on_adsorption_eV": 0.03}, "structure": {"about": "In Å, from the slab's nearest atom, with z along the outward normal.", "cell_ang": [[10.347, 0.0, 0.0], [-5.174, 8.961, 0.0], [0.0, 0.0, 26.0]], "adsorbate": ["H 0.68 1.85 2.66", "H 0.67 1.11 2.66"], "nearest_atoms_of_the_slab": ["O 0.00 0.00 0.00", "O 0.00 2.99 0.00", "O 2.59 1.50 0.00", "Ti 0.87 1.51 -0.92", "O 2.59 -1.49 0.00", "O 2.59 4.48 0.00", "O -2.59 1.50 0.00", "Ti 0.87 -1.48 -0.93", "Ti -1.72 0.01 -0.93", "Ti 0.87 4.49 -0.93"]}}, "as_the_other_functionals_relaxed_it": {"rev-vdW-DF2": {"lattice_longer_by_percent": 0.1, "distance_from_its_H_to_Ti_ang": 3.72}, "vdW-DF2": {"lattice_longer_by_percent": 2.5, "distance_from_its_H_to_Ti_ang": 3.69, "note": "Relaxed again without the adsorbate, its slab ended 0.02 eV below its first form in this functional, and its energies count from that lower one."}}, "orbital_levels_from_the_vacuum_eV": {"about": "An empty level within 1.2 eV of the vacuum is left out.", "r²SCAN+rVV10": {"free_adsorbate": {"highest_filled": -10.78}}}, "runs_below": "They are those on the slab with its adsorbate, and any that ran out of memory. The references' had like inputs, and are left out with their warnings. The first steps were stopped after six on purpose, which the DFT code can call a failure.", "run_times": ["relaxations with a learned potential, and not DFT (110 atoms): 12 s on one shared H100.", "search for poses with the learned potential PET-MAD-S 1.6.0 and D3 (110 atoms): 279 s on 16 vCPUs (Intel Xeon).", "r²SCAN+rVV10 first steps from several poses in the DFT code, 3 runs (110 atoms): 320 to 689 s each on 8 vCPUs (AMD EPYC).", "r²SCAN+rVV10 relaxation, 3 runs (110 atoms): 71 to 162 s each on 8 vCPUs (AMD EPYC).", "r²SCAN+rVV10 forces at displaced structures, for vibrations, in the DFT code, 2 runs (110 atoms): 790 to 791 s each on 8 vCPUs (AMD EPYC).", "r²SCAN+rVV10 single point, 5 runs (110 atoms): 330 to 884 s each on 8 vCPUs (AMD EPYC, Intel Xeon).", "rev-vdW-DF2 relaxation (110 atoms): 273 s on 8 vCPUs (Intel Xeon).", "rev-vdW-DF2 single point (110 atoms): 82 s on 8 vCPUs (AMD EPYC).", "vdW-DF2 relaxation (110 atoms): 1,734 s on 8 vCPUs (Intel Xeon).", "vdW-DF2 single point (110 atoms): 211 s on 8 vCPUs (Intel Xeon)."]}